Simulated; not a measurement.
{"formula": "BaRhZn3", "space_group": "Pm-3m", "property": "electric field gradients and quadrupole couplings", "method": {"name": "r²SCAN", "program": "dft", "known_error": "In our tests on 74 crystals, 83 quadrupole couplings of various elements lay typically 10% from the measured ones, and within 25% four times in five, though small ones can be far off."}, "notes": ["The gradients are for atoms at rest. Vzz is the tensor's principal value of largest size. A coupling is the size of eQVzz/h, for the isotope's tabulated quadrupole moment Q (Stone, IAEA, INDC(NDS)-0833, 2021)."], "values": {"sites": {"Ba": {"Vzz_1e21_V_per_m2": 0.0}, "Rh": {"Vzz_1e21_V_per_m2": 0.0}, "Zn": {"Vzz_1e21_V_per_m2": -12.4, "asymmetry": 0.0, "Vzz_axis": "along ⟨100⟩ (towards a neighbouring Rh)", "isotope": "67Zn", "quadrupole_coupling_size_MHz": 36.6, "highest_NQR_line_MHz": 11.0}}}, "structure": {"cell": {"a": 4.861}, "sites": [["Ba", "1a", 0, 0, 0], ["Rh", "1b", 0.5, 0.5, 0.5], ["Zn", "3c", 0, 0.5, 0.5]], "relaxed_in": "r²SCAN", "starting_structure": "a calculated one from the Open Quantum Materials Database"}, "ground_state": {"method": "r²SCAN", "program": "dft", "energy_above_hull_meV_per_atom": 15, "magnetic_order": "none"}, "notes_on_the_results": {"notes": ["Among the atoms of Zn, Vzz lies along 3 different directions.", "The remaining notes are on the crystal's structure and ground state.", "The crystal lies 15 meV per atom above another structure of this formula, one from OQMD in space group Imma."]}, "run_times": {"this_property": ["r²SCAN single point with electric field gradients, 2 runs (5 atoms): 11 s (13×13×13 k-mesh) and 15 s (3,456 k-points) on 4 vCPUs (Intel Xeon)."]}}